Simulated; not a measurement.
{"formula": "Sr2Fe2O5", "space_group": "Pbcm", "property": "dielectric response", "method": {"name": "r²SCAN+U (U = 2.5 eV on Fe) finite displacements for the vibrations and the Born charges, by forces and Berry phases, and HSE06 perturbation theory for the electronic permittivity, at 0 K, in its magnetic order", "program": "dft", "known_error": "In our tests of this method on magnetic insulators in which HSE06 gave a value, most of them with a U, the electronic permittivity was typically 5% from the measured one (12 crystals, whose mean errors reached 10%), and the static one typically 7% (15, many measured at room temperature, whose mean errors reached 21%)."}, "notes": ["Perturbation theory here doesn't take r²SCAN with spin, so the electronic permittivity is HSE06's, on the same structure.", "The indices and the reflectance, at normal incidence, hold well below the gap and above the vibrations, and the polarisability is by Clausius and Mossotti's relation. A single permittivity is a mean over directions, and the single index and the reflectance follow from the mean electronic permittivity. The principal indices are listed lowest first, and the birefringence is their spread.", "Tensors have x along a and y in the plane of a and b, and a Born tensor is that of the atom at its site's listed position, with a row for each direction of the field. An element's sites are numbered in the structure's order.", "The listed frequencies are harmonic, at Γ and transverse, with each degenerate set given once. Stability away from Γ wasn't calculated.", "The remaining notes are on the crystal's structure and ground state.", "In our tests on oxides, the gap in r²SCAN with a U missed measured ones by 0.5 eV on average, and was about as often too wide as too narrow.", "r²SCAN+U can choose the wrong magnetic order, or give one to a crystal that really has none."], "structure": {"cell": {"a": 5.545, "b": 11.409, "c": 15.475}, "sites": [["Sr", "8e", 0.005, 0.2415, 0.1086], ["Sr", "8e", 0.4937, 0.0084, 0.1087], ["Fe", "4a", 0, 0, 0], ["Fe", "4c", 0.4997, 0.25, 0], ["Fe", "4d", 0.0406, 0.4657, 0.25], ["Fe", "4d", 0.459, 0.7843, 0.25], ["O", "4d", 0.1246, 0.8199, 0.25], ["O", "4d", 0.375, 0.43, 0.25], ["O", "8e", 0.0156, 0.0254, 0.1397], ["O", "8e", 0.2507, 0.1243, 0.5103], ["O", "8e", 0.2493, 0.6256, 0.5065], ["O", "8e", 0.488, 0.2245, 0.1396]], "relaxed_in": "r²SCAN+U (U = 2.5 eV on Fe)", "starting_structure": "a calculated one from the Materials Project"}, "values": {"static_permittivity": 18.3, "electronic_permittivity": 4.37, "ionic_permittivity": 13.9, "refractive_index": 2.09, "principal_refractive_indices": [2.058, 2.081, 2.133], "birefringence": 0.074, "reflectance_below_the_gap": 0.125, "electronic_polarisability_Å3_per_formula_unit": 15.5, "static_permittivity_tensor": [[18.4, 0, 0], [0, 14.4, 0], [0, 0, 21.9]], "electronic_permittivity_tensor": [[4.33, 0, 0], [0, 4.24, 0], [0, 0, 4.55]], "born_charges_e": [{"site": "Sr1", "mean": 2.47, "tensor": [[2.42, -0.04, -0.12], [-0.03, 2.56, 0.12], [-0.05, -0.03, 2.42]]}, {"site": "Sr2", "mean": 2.47, "tensor": [[2.43, -0.07, 0.13], [-0.05, 2.56, -0.12], [0.03, 0.03, 2.42]]}, {"site": "Fe1", "mean": 4.27, "tensor": [[4.35, -0.02, -0.08], [-0.01, 4.51, -0.46], [0.06, 0.29, 3.95]]}, {"site": "Fe2", "mean": 4.27, "tensor": [[4.34, 0, 0], [0, 4.51, 0.46], [0, -0.29, 3.96]]}, {"site": "Fe3", "mean": 2.73, "tensor": [[2.59, 0.36, 0], [0, 2.07, 0], [0, 0, 3.55]]}, {"site": "Fe4", "mean": 2.73, "tensor": [[2.58, 0.37, 0], [0.01, 2.06, 0], [0, 0, 3.55]]}, {"site": "O1", "mean": -2.02, "tensor": [[-2.62, 0.73, 0], [0.5, -1.83, 0], [0, 0, -1.62]]}, {"site": "O2", "mean": -2.02, "tensor": [[-2.63, 0.73, 0], [0.5, -1.82, 0], [0, 0, -1.62]]}, {"site": "O3", "mean": -2.32, "tensor": [[-1.64, -0.01, 0.15], [-0.1, -1.86, 0.64], [0.21, 0.47, -3.45]]}, {"site": "O4", "mean": -2.66, "tensor": [[-2.96, -0.91, 0.01], [-0.84, -3.08, 0], [0, -0.03, -1.94]]}, {"site": "O5", "mean": -2.63, "tensor": [[-2.92, -0.91, -0.01], [-0.86, -3.07, 0], [0, 0.03, -1.89]]}, {"site": "O6", "mean": -2.32, "tensor": [[-1.63, -0.01, -0.15], [-0.09, -1.86, -0.64], [-0.2, -0.47, -3.45]]}], "infrared_active_frequencies_cm-1": [61, 69, 82, 95, 99, 104, 112, 114, 115, 117, 120, 122, 130, 131, 132, 135, 141, 146, 149, 154, 160, 169, 170, 184, 184, 185, 192, 199, 201, 202, 202, 206, 206, 208, 212, 234, 245, 261, 263, 270, 270, 278, 282, 284, 288, 291, 298, 303, 308, 311, 312, 314, 315, 320, 327, 335, 335, 362, 362, 364, 377, 383, 384, 390, 428, 430, 436, 444, 445, 465, 465, 505, 528, 532, 557, 557, 594, 597, 597, 626, 633, 652, 669, 694, 701], "permittivity_that_each_adds": [0.0, 0.0, 0.0, 0.0, 0.0, 0.48, 0.0, 0.0, 0.1, 0.62, 0.03, 0.0, 0.96, 0.08, 0.82, 0.0, 0.06, 0.84, 0.02, 0.59, 0.0, 0.06, 0.11, 0.02, 0.07, 0.2, 0.0, 0.01, 0.0, 0.3, 1.08, 0.01, 0.0, 0.12, 0.43, 0.01, 0.16, 0.06, 0.18, 0.01, 0.24, 0.3, 0.8, 0.0, 0.05, 0.62, 0.0, 1.21, 0.01, 0.0, 0.65, 0.0, 0.0, 0.04, 0.02, 0.03, 0.85, 0.0, 0.36, 0.0, 0.0, 0.09, 0.04, 0.0, 0.07, 0.01, 0.0, 0.0, 0.0, 0.0, 0.0, 0.21, 0.35, 0.0, 0.03, 0.0, 0.0, 0.0, 0.17, 0.27, 0.0, 0.0, 0.0, 0.01, 0.0], "other_optical_frequencies_cm-1": [53, 57, 59, 69, 83, 94, 94, 96, 101, 102, 105, 107, 108, 113, 117, 119, 119, 120, 121, 121, 123, 125, 134, 136, 138, 140, 141, 153, 153, 156, 156, 157, 157, 170, 170, 173, 177, 178, 179, 181, 184, 192, 196, 200, 201, 203, 207, 211, 216, 216, 222, 222, 229, 232, 235, 236, 240, 244, 255, 256, 260, 265, 266, 267, 269, 270, 275, 280, 283, 286, 289, 290, 296, 303, 305, 306, 313, 314, 320, 326, 333, 340, 348, 353, 354, 356, 356, 358, 378, 383, 384, 387, 390, 391, 392, 392, 416, 417, 422, 429, 436, 444, 444, 465, 467, 467, 480, 483, 504, 526, 552, 554, 555, 557, 597, 597, 607, 608, 634, 651, 667, 669, 682, 685, 686, 694, 701, 705], "highest_polar_longitudinal_frequency_cm-1": 715}, "measured": ["Measured on Sr2Fe2O5 (Ima2): highest zone-centre phonon 660 cm⁻¹ (Raman)."], "ground_state": {"method": "r²SCAN+U", "program": "dft", "energy_above_hull_meV_per_atom": 0, "magnetic_order": "ferrimagnetic"}, "notes_on_the_results": {"notes": ["Of the 13.9 that the ions add to the mean permittivity, 1.21 comes from the vibration at 303 cm⁻¹ (kinetic energy 80% O and 18% Fe). The lowest vibration that adds 0.1 or more is at 104 cm⁻¹ (45% Sr, 38% Fe and 17% O), and adds 0.48. The polar vibrations' mean frequency, weighted by what each adds and taken over inverse squares, is 185 cm⁻¹.", "The lowest optical vibration's kinetic energy is 63% Sr, 24% Fe and 12% O, and the highest one's 76% O and 24% Fe.", "The structure's symmetry forbids piezoelectricity.", "For comparison, the crystal was relaxed again and calculated wholly in PBEsol, with a U of 3.5 eV on Fe. Its volume there is 1.6% smaller. Its gap on the k-mesh is then 1.63 eV. That gives a mean electronic permittivity of 5.58 and a static one of 21.0, with the lowest vibration at 51 cm⁻¹. That relaxation, and any run in PBEsol with phonons or Berry phases, count in this record's times, but not in its values.", "The remaining notes are on the crystal's structure and ground state.", "Its opposed Fe moments are equal, as in an antiferromagnet, and it counts as ferrimagnetic only because no symmetry relates their sites."]}, "run_times": {"this_property": ["r²SCAN+U finite-difference Γ-point phonons with their ground state (72 atoms, 16 k-points, spin-polarised): 57 min on 16 vCPUs (Intel Xeon).", "r²SCAN+U single point with Berry-phase polarisation, 59 runs (72 atoms, 36 k-points, spin-polarised): 70 s to 8.9 min each on 16 vCPUs, summing to 3.8 h.", "HSE06 single point (72 atoms, 6 k-points, spin-polarised): 2.9 min on 16 vCPUs (Intel Xeon).", "HSE06 DFPT permittivity and Born charges with their ground state (72 atoms, 6 k-points, further k-points of its own for the field's response, spin-polarised): 39 min on 32 vCPUs (Intel Xeon).", "PBEsol+U single point, 2 runs (72 atoms, spin-polarised): 18 s (8 k-points) and 59 s (48 k-points) on 16 vCPUs.", "PBEsol+U relaxation (72 atoms, 8 k-points, spin-polarised, 6 steps): 37 s on 16 vCPUs (AMD EPYC).", "PBEsol+U single point with band energies, 3 runs (72 atoms, 48 k-points, spin-polarised): from 76 s (bands at 10 k-points) to 2.3 min (bands at 40 k-points) on 16 vCPUs, summing to 5.4 min.", "PBEsol+U DFPT Γ-point phonons, permittivity and Born charges with their ground state (72 atoms, 16 k-points, further k-points of its own for the field's response, spin-polarised): 27 min on 16 vCPUs (AMD EPYC).", "Together these used 107 vCPU-hours."]}}